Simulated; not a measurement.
{"formula": "ZrCoNiSn", "space_group": "F-43m", "property": "orbital make-up of the electronic states", "method": {"name": "r²SCAN, with Löwdin's projections of the states", "program": "our DFT code", "known_error": "In our tests on 61 crystals, our DFT code and VASP agreed within 0.05 eV on a centre and 1 point on a share nine times in ten, but another choice of orbitals often changes a share by 10 to 60% of itself, and typically moves a centre by 0.1 eV, or by 0.3 for an early metal's d and 0.7 for a metal's p."}, "notes": ["Our DFT code projects the states on free atoms' orbitals, made orthogonal by Löwdin's method, and our own script averages over energy, so counts and shares are approximate.", "A shell's centre is the mean energy of the middle 80% of its filled states, over all its element's atoms, and its marks are the means around their 10% and 90% points. Its count includes its share of the bonds, so a formally empty shell has one too.", "Energies are from the Fermi level, and states are counted down to −12 eV, or −17 for Zr 4d, Sn 5s and Sn 5p. A shell may have gaps between its marks, so its centre is a mean and needn't be a level. Weight in a distant band can pull a mark far out, and the centre too.", "Densities of states are of both spins, and are converged to about 5%, except beside narrow peaks and in dips. Those at the Fermi level are averaged over about 0.1 eV, so beside a steep edge they take in its tail.", "The rest of the states lies in shells that aren't named, such as most elements' outer s, or in no orbital, as between the atoms. Most metals' empty p shells aren't projected on, so their neighbours' counts and shares take in part of that weight.", "These states are calculated without spin–orbit coupling, which would split Sn 5p.", "The remaining notes are on the crystal's structure and ground state.", "r²SCAN puts the magnetic metals Cr, Fe and Co too low in energy beside many of their compounds, so one that has been made can seem unstable, most of all where that element is among its competing phases.", "r²SCAN can give a metal moments that are too large, or that the real one lacks, and can choose the wrong order."], "caution": "The crystal's structure or ground state is in some doubt; see the notes after the results.", "values": {"filled_shells": {"Zr 4d": {"electrons_per_atom": 3.3, "centre_eV": -3.03, "lower_mark_eV": -6.2, "upper_mark_eV": -0.9}, "Co 3d": {"electrons_per_atom": 7.8, "centre_eV": -2.61, "lower_mark_eV": -4.2, "upper_mark_eV": -1.3}, "Ni 3d": {"electrons_per_atom": 8.9, "centre_eV": -2.32, "lower_mark_eV": -3.6, "upper_mark_eV": -1.2}, "Sn 5s": {"electrons_per_atom": 1.3, "centre_eV": -9.09, "lower_mark_eV": -10.1, "upper_mark_eV": -5.6}, "Sn 5p": {"electrons_per_atom": 3.2, "centre_eV": -4.21, "lower_mark_eV": -6.1, "upper_mark_eV": -1.6}}, "states_at_the_fermi_level_per_eV_per_atom": 0.41, "mean_states_per_eV_per_atom_in_ranges_from_the_fermi_level": {"−1.5 to 0 eV": 0.53, "−0.3 to 0 eV": 0.39, "0 to 0.3 eV": 0.67, "0 to 1.5 eV": 0.55}, "shares_at_the_fermi_level_percent": {"Ni 3d": 33, "Co 3d": 27, "Zr 4d": 25, "Sn 5p": 7, "Sn 5s": 1, "the rest": 7}, "states_at_the_fermi_level_per_eV_per_atom_of_its_element": {"Zr 4d": 0.41, "Co 3d": 0.45, "Ni 3d": 0.54, "Sn 5s": 0.012, "Sn 5p": 0.12}}, "structure": {"cell": {"a": 6.287}, "sites": [["Zr", "4a", 0, 0, 0], ["Co", "4c", 0.25, 0.25, 0.25], ["Ni", "4d", 0.75, 0.75, 0.75], ["Sn", "4b", 0.5, 0.5, 0.5]], "relaxed_in": "r²SCAN", "starting_structure": "a calculated one from the Open Quantum Materials Database"}, "ground_state": {"method": "r²SCAN", "program": "our DFT code", "energy_above_hull_meV_per_atom": 165, "magnetic_order": "antiferromagnetic"}, "notes_on_the_results": {"notes": ["Within 1.5 eV of the Fermi level the density of states, per eV and atom and averaged over about 0.1 eV, is highest (1.06) at −1.10 eV. It stays above half of that from −1.33 to −0.83 eV. Within 1.5 eV of the Fermi level it is lowest (0.23) at −0.60 eV.", "The remaining notes are on the crystal's structure and ground state.", "In its magnetic order, a distortion strains the crystal by up to 0.3% and shifts atoms by up to 0.02 Å, which is averaged out in the structure that is given."]}, "run_times": {"this_property": ["Our DFT code, r²SCAN single point with density of states (8 atoms, 9×9×9 k-mesh, 17×17×17 k-mesh for the density of states, spin-polarised): 64 s on 16 vCPUs (Intel Xeon)."]}}